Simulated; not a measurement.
{"formula": "Li4MnFe3(BO3)4", "space_group": "P1", "property": "effective masses", "method": {"name": "r²SCAN+U without spin–orbit coupling or phonons, as the bare bands' conductivity masses, averaged over each edge's carriers at 300 K", "program": "The DFT code and BoltzTraP2 26.3.1"}, "notes": ["A carrier's mass is the harmonic mean over directions.", "The distance to the next band is the least at one k-point, among the states within 0.1 eV of the edge.", "The moments are held in their order, which a real crystal may have lost at 300 K. Another order, even of nearly the same energy, can halve or double a heavy mass.", "Values are capped at 50 mₑ. A heavier mass is only rough, and the interpolation's noise can make it far too light.", "These masses can depend strongly on the U, and with the same U two codes differed by a quarter in one of our tests. Real carriers in such a crystal may hop as small polarons, which are left out.", "The remaining notes are on the crystal's structure and ground state.", "In our tests on oxides, the gap in r²SCAN with a U missed measured ones by 0.5 eV on average, and was about as often too wide as too narrow.", "r²SCAN+U can choose the wrong magnetic order, or give one to a crystal that really has none."], "caution": "Some of these results are doubtful; see the notes after them.", "structure": {"cell": {"a": 5.166, "b": 5.158, "c": 10.193, "alpha": 90.54, "beta": 90.74, "gamma": 119.95}, "sites": [["Li", "1a", 0, 0, 0], ["Li", "1a", 0.0129, 0.9886, 0.498], ["Li", "1a", 0.3235, 0.3314, 0.2509], ["Li", "1a", 0.34, 0.3068, 0.7508], ["Mn", "1a", 0.3337, 0.6582, 0.9684], ["Fe", "1a", 0.671, 0.9727, 0.716], ["Fe", "1a", 0.6614, 0.3241, 0.4699], ["Fe", "1a", 0.9826, 0.6543, 0.219], ["B", "1a", 0.3355, 0.6599, 0.4601], ["B", "1a", 0.6669, 0.9919, 0.2125], ["B", "1a", 0.6667, 0.3199, 0.9593], ["B", "1a", 1.0014, 0.6515, 0.7089], ["O", "1a", 0.0264, 0.9293, 0.6947], ["O", "1a", 0.0852, 0.6831, 0.4327], ["O", "1a", 0.2476, 0.6305, 0.7468], ["O", "1a", 0.3166, 0.3844, 0.4469], ["O", "1a", 0.3893, 0.2918, 0.9447], ["O", "1a", 0.4111, 0.7218, 0.1844], ["O", "1a", 0.6028, 0.9083, 0.4985], ["O", "1a", 0.6455, 0.2384, 0.2504], ["O", "1a", 0.7028, 0.0765, 0.9296], ["O", "1a", 0.7292, 0.3961, 0.6825], ["O", "1a", 0.9091, 0.5874, 0.0016], ["O", "1a", 0.9443, 0.0174, 0.1985]], "relaxed_in": "r²SCAN+U (U = 1.7 eV on Mn and 2.5 eV on Fe)", "starting_structure": "a calculated one from the Materials Project"}, "values": {"electron_mass_mₑ": 1.2, "electron_masses_by_direction_mₑ": {"at 11° from c": 0.94, "at 9° from [1−10]": 1.2, "at 12° from [110]": 1.6}, "electron_density_of_states_mass_mₑ": 0.98, "effective_density_of_conduction_states_at_300_K_per_cm3": 2.5e+19, "distance_to_the_next_conduction_band_of_its_spin_eV": 0.08, "hole_mass_mₑ": "over 50", "hole_masses_by_direction_mₑ": {"at 33° from [10−1]": "over 50", "along [1−11]": "over 50", "at 24° from the normal to the ac plane": "over 50"}, "hole_density_of_states_mass_mₑ": 21, "effective_density_of_valence_states_at_300_K_per_cm3": 2.4e+21, "distance_to_the_next_valence_band_of_its_spin_eV": 0.21}, "ground_state": {"method": "r²SCAN+U", "program": "dft", "energy_above_hull_meV_per_atom": 2, "magnetic_order": "antiferromagnetic"}, "notes_on_the_results": {"notes": ["Holes: 140 mₑ at 33° from [10−1], 200 along [1−11] and 3600 at 24° from the normal to the ac plane, with a harmonic mean of 240. Their density-of-states mass, with all bands and valleys, is 20.7 mₑ. At the edge's own wavevector, the next band of its spin lies 0.29 eV lower. Among the states within 0.1 eV of the edge, that vertical distance falls to about 0.21 eV.", "The magnetic cell is twice as large as the crystal's primitive cell. That folds the bands, so the next band can be the same one, brought from another wavevector.", "The remaining notes are on the crystal's structure and ground state.", "The lowest calculated mixture of competing phases rests on the fitted energy of Fe, with which that metal's compounds are usually off by 0.1 eV for each of its atoms, and seldom by over 0.3. Alloys and other metal-rich compounds of Fe are left out in r²SCAN+U, and one of them might lower the mixture."], "on_the_method": {"known_error": "We have no test on magnets or on bands as narrow as its holes', whose masses depend strongly on the functional and the U, and whose real carriers often hop as small polarons."}}, "run_times": {"this_property": ["r²SCAN+U single point with band energies, 5 runs (48 atoms, 84 k-points, spin-polarised): from 1.9 min (bands at 81 k-points) to 7.5 min (bands at 320 k-points) on 16 vCPUs, summing to 21 min.", "BoltzTraP2, band interpolation and Boltzmann transport (48 atoms, 20 bands, 226 irreducible k-points): 10 s on 4 vCPUs (Intel Xeon).", "Together these used 5.6 vCPU-hours."]}}